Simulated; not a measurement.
{"material": "amorphous Ti₇₂Nb₂₈ oxide", "nominal_atomic_percent": {"Nb": 8.92, "O": 68.15, "Ti": 22.93}, "how_its_cells_were_made": "The learned potential PET-MAD-S 1.6 cooled 6 melts of about 100 atoms (starting temperature 3400 to 3700 K) at 74 to 82 K/ps, with its pressure corrected to DFT's, to 45% of their starting temperature, and then to 300 K in a few ps. VASP, in r²SCAN+rVV10 without spin, then relaxed each glass's atoms and volume at 0 K. Springs kept the hot anions from pairing. So fast a quench leaves more disorder than a real glass has, and the composition may really crystallise or unmix.", "cell": "Number 1 of 6. One cell's values scatter about the glass's.", "atoms_in_the_cell": {"Nb": 8, "O": 66, "Ti": 23}, "structure": {"method": "A learned potential's quench, last relaxed in r²SCAN+rVV10 by our DFT code.", "cubic_cell_side_angstrom": 10.454, "positions_angstrom": {"Nb": [[3.36, 2.4, 9.07], [9.44, 3.41, 3.16], [10.16, 9.05, 5.3], [7.82, 6.09, 4.47], [7.27, 5.77, 1.06], [4.05, 6.28, 6.75], [7.81, 2.47, 9.76], [1.73, 2.95, 1.89]], "O": [[6.49, 5.83, 9.63], [9.0, 10.39, 5.98], [2.34, 3.53, 7.94], [9.96, 3.29, 7.23], [9.83, 8.36, 7.23], [7.66, 4.61, 5.81], [5.11, 4.56, 7.11], [8.28, 6.24, 7.51], [0.0, 5.52, 8.91], [5.88, 6.27, 4.8], [0.5, 7.85, 9.71], [7.44, 0.83, 0.29], [4.26, 7.06, 10.0], [5.46, 2.22, 1.36], [1.09, 3.84, 3.63], [5.73, 1.92, 9.18], [2.77, 9.74, 3.23], [2.69, 6.32, 3.36], [4.92, 9.88, 1.56], [4.2, 3.95, 9.81], [3.63, 0.89, 10.38], [0.98, 7.64, 4.5], [7.27, 9.72, 2.99], [10.43, 1.99, 2.29], [0.02, 4.38, 1.41], [1.79, 2.66, 10.44], [2.87, 8.94, 8.26], [5.29, 3.92, 3.83], [9.65, 5.4, 3.91], [0.38, 7.17, 1.79], [3.86, 10.23, 5.64], [4.65, 7.75, 3.2], [7.69, 4.46, 2.84], [8.82, 6.39, 0.24], [7.36, 6.93, 2.73], [7.9, 1.4, 7.89], [0.95, 5.38, 6.04], [2.48, 8.57, 0.75], [3.62, 5.04, 5.24], [7.46, 3.88, 0.47], [6.26, 2.34, 6.12], [3.48, 7.69, 5.66], [4.04, 1.29, 7.58], [3.32, 2.35, 5.19], [2.68, 6.28, 7.95], [2.12, 5.9, 0.05], [8.01, 1.94, 2.68], [9.99, 9.89, 3.6], [9.64, 2.45, 9.88], [7.55, 3.76, 8.26], [3.07, 4.28, 1.86], [5.58, 7.07, 7.6], [7.88, 8.4, 8.91], [9.79, 10.42, 8.92], [5.28, 5.55, 1.73], [2.83, 1.55, 2.46], [1.77, 1.05, 8.38], [9.15, 2.74, 4.84], [6.64, 9.9, 7.06], [5.49, 9.64, 9.41], [6.51, 7.78, 0.69], [9.24, 9.52, 1.08], [1.27, 9.91, 5.98], [1.15, 0.13, 0.7], [5.41, 1.26, 3.81], [8.66, 7.6, 5.03]], "Ti": [[4.71, 3.42, 5.52], [8.3, 3.0, 6.51], [5.59, 0.64, 0.22], [3.72, 0.84, 4.2], [0.79, 4.48, 7.62], [8.76, 0.13, 2.44], [1.02, 5.63, 4.29], [6.26, 2.59, 2.83], [5.97, 1.04, 7.41], [2.8, 8.07, 4.03], [2.67, 10.31, 7.12], [8.46, 9.93, 7.66], [0.47, 1.08, 9.67], [2.6, 7.58, 9.49], [0.26, 5.85, 0.46], [6.09, 8.51, 2.33], [9.33, 7.23, 8.56], [6.75, 5.34, 7.86], [3.85, 5.29, 0.47], [0.41, 8.72, 0.86], [6.03, 7.97, 9.32], [4.56, 5.75, 3.57], [2.98, 10.24, 1.35]]}}, "density": {"method": "The volume that VASP's r²SCAN+rVV10 gave after the learned potential's quench.", "known_error": "It was 4% from the measured density (root mean square) in 45 oxide glasses and dense films.", "g_per_cm3": 4.22}, "thermal_conductivity": {"method": "Calculated by the harmonic theory of Allen and Feldman, in r²SCAN+rVV10 without spin, by our plane-wave PAW DFT code. That relaxed the cell's atoms again at its volume, to 0.003 eV/Å, and found its force constants by perturbation theory, at 500 eV and Γ. They were interpolated to 4×4×4 wavevectors, with the long-ranged forces of the Born charges. A mode's diffusivity sums its couplings to the others by the heat flux, and we gave that sum's delta function a Gaussian's standard deviation of 1.2 meV, which is four spacings of the lower half of the modes. The modes have Bose–Einstein statistics, and the structure is frozen at every temperature. Anharmonicity, the long free paths of sound waves, any electrons' heat and a film's interfaces are left out.", "known_error": "It usually reads low, and it failed its check on films. For about 55 bulk oxide glasses at room temperature, it gave a median 0.8 of the measured value, and 0.65 to 1.1 for eight in ten. About a quarter of those were measured as diffusivities, which we multiplied by our own heat capacities. For 19 oxide and nitride films the median was 0.8 too, but that range was 0.5 to 1.6, and it predicted the changes between one laboratory's films no better than assuming none. In–Zn and In–Ga–Zn oxides read 0.45 to 0.75, and no oxide of Hf or Zr could be checked. Other temperatures are nearly unchecked, and the cold values can be much lower still, as Si₃N₄'s was at 100 K.", "at_300_k_w_per_m_k": 1.09, "along_x_y_and_z_at_300_k_w_per_m_k": [1.11, 1.11, 1.06], "by_temperature_w_per_m_k": {"100 K": 0.491, "150 K": 0.717, "200 K": 0.883, "250 K": 1.0, "300 K": 1.09, "400 K": 1.2, "500 K": 1.26, "600 K": 1.3}}, "dielectric_response": {"method": "Perturbation theory in r²SCAN+rVV10 by our DFT code, on a shifted 2×2×2 mesh, with the ions' part from the harmonic modes at Γ. One soft mode can dominate that part in a cell.", "known_error": "These weren't themselves checked against measurements. In 356 oxide cells both constants were a median 2% above those of a method in VASP, whose static constant erred by about 25% against measured oxides. That one was 1.6 to 1.8 times too high for five of nine films with much La or Zr, and only 0.4 to 0.6 of the four highest measured constants, those of Nb₂O₅, SrTa₂O₆, LaLuO₃ and a bismuth borate.", "electronic_dielectric_constant": 5.53, "static_dielectric_constant": 31.8, "mean_born_charges_e": {"Nb": 6.77, "O": -2.69, "Ti": 5.37}}, "run_times": ["r²SCAN+rVV10 relaxation, perturbation theory with a field and Allen–Feldman sums in our DFT code (97 atoms): 503 s on 16 vCPUs (AMD EPYC)."]}